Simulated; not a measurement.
{"formula": "Tm", "space_group": "P6_3/mmc", "property": "sound speeds, the Debye temperature, and rough estimates of the thermal conductivity", "method": {"name": "Christoffel's equation for sound, starting from the crystal as relaxed in LAK", "program": "VASP 6.6.1", "run_in": "LAK", "by_quantity": ["Debye temperature, longitudinal speed of sound, transverse speed of sound: LAK, from the elastic constants"], "in_general": "The elastic constants, from strained cells in the ground state's own method, give the speeds and the Debye temperature. Cahill's model gives the conductivity of a glass, and Slack's formula a rough one for the crystal, with no scattering calculated and the anharmonicity guessed from Poisson's ratio. In our test on 51 measured crystals, with r²SCAN's elastic constants, Slack's was typically off by a factor of 2.6, either way. The ground state's own program gives the stresses. Our own scripts fit the elastic constants to them, and apply the published formulas.", "caveats": ["Our PAW files hold the 4f electrons of Tm in the core, as those of a trivalent ion, so its 4f moments and levels are left out unless a method treats that shell by name."]}, "structure": {"cell": {"a": 3.574, "c": 5.778}, "sites": [["Tm", "2c", "1/3", "2/3", 0.25]], "relaxed_in": "LAK", "starting_structure": "a measured one from the Crystallography Open Database"}, "values": {"longitudinal_sound_speed_of_a_polycrystal_in_km/s": 3.28, "shear_sound_speed_of_a_polycrystal_in_km/s": 1.98, "Debye_mean_of_the_sound_speeds_in_km/s": 2.18, "highest_sound_speed_in_any_direction_in_km/s": 3.55, "lowest_sound_speed_in_any_direction_in_km/s": 1.87, "acoustic_impedance_of_a_polycrystal_in_MRayl": 28.7, "Debye_temperature_from_the_elastic_constants_in_K": 205, "least_lattice_thermal_conductivity_at_300_K_by_Cahill's_model_in_W/(m_K)": 0.39, "lattice_thermal_conductivity_at_300_K_by_Slack's_formula_in_W/(m_K)": null}, "notes_on_the_results": {"notes": ["Sound, from the elastic constants by VASP's LAK: in a polycrystal 3.28 km/s lengthwise and 1.98 in shear, from a bulk modulus of 48.3 GPa, a shear modulus of 34.4 GPa and a density of 8.78 g/cm³. Its acoustic impedance is 28.7 MRayl.", "The three waves' speeds in km/s are 3.30, 1.93 and 1.87 along a; 3.55, 1.93 and 1.93 along c. Over all directions they range from 1.87 to 3.55.", "Debye temperature: 205 K, from a mean speed of 2.18 km/s, which is over the single crystal's directions and weights the slowest waves most.", "Cahill's model gives 0.39 W/(m K) at 300 K for the conductivity that its lattice would have as a glass, which is roughly the least that it could have.", "In LAK it is a metal, whose electrons carry and scatter heat, so Slack's estimate is left out."]}, "run_times": {"this_calculation": ["The learned potential PET-OMat, finite-difference Hessian to precondition DFT's relaxation, 5 runs (2 atoms): 1 to 12 s each on 4 vCPUs (AMD EPYC), summing to 27 s.", "VASP, LAK relaxation in a fixed cell for the elastic constants, 3 runs (2 atoms, 7,406 k-points, spin-polarised, 1 step): 2.0 to 3.2 min each on 16 vCPUs, summing to 7.5 min.", "VASP, LAK relaxation in a fixed cell for the elastic constants, 2 runs (2 atoms, 7,406 k-points, spin-polarised, 3 steps): 28 to 29 min each on 32 vCPUs (AMD EPYC).", "Together these used 33 vCPU-hours."]}}